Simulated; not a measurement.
{"material": "amorphous SiO₂/largely crystalline HfO₂ with an oxide layer of 75% Pb and 25% V", "family": "dipole layers between amorphous silica and largely crystalline hafnia", "design": {"dopant": "Pb", "codopant": "V", "share": 25}, "added_cations_1e14_per_cm2": {"Pb": 5.44, "V": 1.81}, "method": "Learned potentials made this structure. NEP89 quenched the two films, and PET-MAD relaxed them, and then, with every mass set to 25 u, melted the middle of the stack at 5000 K, held it at 3200 K for 4.5 ps, cooled it to 1400 K in 9 ps and then to 100 K, and relaxed it. r²SCAN at 500 eV (PAW, Γ point, dipole correction) then relaxed it for up to 12 steps, towards 0.12 eV/Å. Atoms tagged 0 stayed where the potentials put them, and those tagged 2 moved as one body. The undoped stacks' and crystalline oxides' values were calculated beforehand in the DFT code, with the same PAW files. A threshold shift is the vacuum step of a blank, which is the same stack with a layer of HfO₂, less this stack's.", "check_against_measurements": "This method missed its check: for six elements, differences between mean shifts were 0.32 V off, where 0.25 was allowed and predicting no change gives 0.44. That supports a large change's direction, and not its size. The other quantities are unchecked. No measured shift was compared for Pb. No measured shift was compared for V.", "limits": "There is no silicon channel, gate metal or fixed charge, and the layer was put at the interface by hand. The potentials have no explicit long-range electrostatics. PET-MAD's energies favour large dipoles more than r²SCAN's do, so it probably exaggerates differences between layers. The slab's free faces can set its gap. The melt's height is fixed by an assumed volume for each oxide, which the added thickness mostly repeats.", "note": "This is one small glass. Its step scatters from glass to glass by 0.6 to 1.2 V, depending on the layer, so only the mean of many is a prediction. A state's shares are as the DFT code divides it among the atoms, and another division would give other shares.", "zero_of_the_shifts": "The blank only adds HfO₂ to HfO₂, which should shift nothing, yet its vacuum step lies 0.26 ± 0.05 V from that of the stack with no layer, for an unknown cause. So the zero of these shifts is unsure by about that much, and those from the blank were mostly more negative than the measured ones.", "threshold_shift_of_all_cells_V": {"mean": -0.784, "standard_error": 0.07, "cells": 127, "mean_from_the_stack_with_no_layer": -0.523}, "r2SCAN": {"vacuum_step_hafnia_less_silica_eV": -0.666, "slab_gap_eV": 2.201, "highest_filled_state_shares": {"O": 0.87, "Si": 0.0, "Hf": 0.04, "V": 0.0, "Pb": 0.09}, "lowest_empty_state_shares": {"O": 0.23, "Si": 0.01, "Hf": 0.02, "V": 0.72, "Pb": 0.02}, "threshold_shift_V": -0.73, "largest_force_left_eV_per_angstrom": 0.049, "dopants": {"Pb": {"effective_coordination_number": 3.44, "oxygen_bond_angstrom": 2.346, "share_of_its_oxygens_on_Si": 0.25, "share_of_its_oxygens_on_Hf": 0.69}, "V": {"effective_coordination_number": 3.91, "oxygen_bond_angstrom": 1.742, "share_of_its_oxygens_on_Si": 0.22, "share_of_its_oxygens_on_Hf": 0.56}}, "Si_O_Si_bridges": 45, "oxygens_on_one_Si": 6, "O_O_bonds": 0}, "structure_from_the_learned_potentials": {"cell_angstrom": [10.5, 10.5, 30.0], "elements": "O O Si O Si O O O O O Si Si O O O O O O O Si O O Si O O O O O Si O O O O Si O Si O Si O O Si O O O Si O O O Si O Si Si Si Si Si O O O O O O O O O Si Si Si Si O Si O Si O O O Hf O O O O O O O Hf Hf O O O O O Hf Hf O O O O O O Hf Hf O O Hf O Hf O O Hf Hf O Hf Hf O O Hf O Hf O O Hf O O O O O O Hf O Hf O O Hf O O O Hf O Hf Hf O O Hf Hf O V O O O Pb O O O Pb O O O V Pb O O Pb Pb Pb", "tags": "1110110010000111110001001100101010111010100110110100000000110000011111112122121211122221112122111121111112211221122212222121222211221112112221121111111111111111111", "positions_angstrom": [[2.693, 4.057, 12.302], [10.446, 3.972, 9.798], [1.064, 0.618, 9.295], [2.556, 7.418, 8.904], [0.111, 2.741, 10.891], [7.211, 2.141, 14.718], [2.048, 0.667, 8.077], [3.734, 3.728, 6.144], [1.287, 9.663, 9.994], [0.396, 8.59, 7.86], [4.088, 7.032, 8.554], [5.14, 9.681, 7.025], [4.251, 5.845, 7.466], [1.318, 1.763, 10.399], [5.076, 0.258, 12.264], [7.624, 4.06, 12.864], [0.176, 7.311, 10.088], [0.753, 5.749, 12.013], [7.866, 5.01, 7.755], [4.957, 4.532, 6.828], [5.914, 10.472, 8.226], [8.162, 10.467, 9.637], [1.022, 4.642, 8.717], [4.654, 8.32, 7.764], [5.961, 4.336, 15.073], [6.315, 9.096, 10.444], [7.579, 8.41, 8.055], [7.849, 2.363, 8.494], [6.507, 3.373, 13.858], [9.134, 9.117, 5.983], [0.443, 2.853, 12.486], [1.551, 3.405, 7.805], [7.142, 4.222, 10.155], [1.189, 8.236, 9.208], [7.206, 9.386, 13.034], [10.089, 6.798, 11.534], [4.997, 8.156, 12.329], [7.139, 3.821, 8.574], [3.321, 6.419, 11.796], [9.204, 5.132, 5.612], [2.204, 5.334, 11.442], [6.347, 9.361, 5.949], [3.873, 10.435, 6.352], [2.174, 5.058, 9.818], [5.969, 9.417, 12.013], [7.524, 7.031, 5.868], [6.043, 5.816, 11.963], [10.154, 1.014, 8.585], [2.306, 0.413, 6.494], [2.907, 1.604, 12.992], [7.704, 5.474, 6.206], [7.001, 9.549, 9.05], [0.225, 5.644, 5.999], [2.143, 3.384, 6.264], [7.676, 8.526, 6.43], [5.615, 3.677, 8.045], [6.231, 4.824, 5.799], [2.024, 1.841, 5.76], [4.963, 6.765, 9.861], [5.325, 2.816, 12.88], [0.423, 7.21, 5.543], [0.58, 5.734, 7.593], [1.295, 9.807, 5.828], [1.266, 4.502, 5.435], [0.193, 8.676, 6.268], [4.852, 6.794, 11.484], [7.398, 5.021, 11.541], [8.788, 1.392, 9.347], [8.691, 5.97, 11.343], [4.513, 1.43, 13.225], [4.782, 1.304, 14.823], [1.96, 2.916, 13.173], [9.219, 6.899, 22.731], [4.585, 2.122, 17.238], [7.469, 9.651, 24.504], [5.722, 8.362, 24.125], [3.862, 0.24, 20.839], [2.223, 4.379, 22.541], [4.066, 8.199, 20.624], [3.973, 1.969, 24.563], [8.916, 10.497, 18.681], [3.099, 9.984, 18.301], [3.967, 5.468, 20.88], [9.225, 3.12, 24.129], [0.471, 0.535, 23.03], [5.727, 4.37, 22.544], [0.475, 1.969, 24.558], [7.15, 2.403, 17.372], [0.42, 8.144, 21.104], [5.785, 8.04, 18.813], [9.22, 8.363, 24.123], [9.418, 9.224, 20.444], [3.966, 9.653, 24.499], [7.47, 7.211, 24.551], [0.355, 0.445, 20.932], [9.5, 2.503, 19.299], [2.886, 4.946, 18.538], [9.277, 7.888, 18.567], [7.471, 5.78, 23.024], [7.585, 1.418, 19.18], [7.531, 0.285, 20.927], [4.307, 2.943, 20.178], [5.8, 9.362, 20.423], [7.292, 3.015, 20.389], [2.104, 9.022, 20.451], [3.968, 7.213, 24.55], [3.971, 4.408, 24.496], [2.483, 4.078, 20.262], [0.417, 1.138, 18.996], [0.466, 9.654, 24.495], [3.969, 5.782, 23.024], [7.472, 6.834, 18.97], [7.501, 5.566, 20.882], [7.475, 1.967, 24.565], [3.972, 0.535, 23.036], [0.473, 4.41, 24.492], [4.112, 6.797, 19.095], [5.725, 9.621, 22.546], [2.222, 6.901, 22.727], [5.725, 3.117, 24.131], [2.224, 1.649, 22.742], [3.393, 9.49, 15.581], [5.721, 6.895, 22.734], [5.75, 5.442, 18.866], [2.218, 9.625, 22.541], [9.223, 4.374, 22.541], [2.224, 3.121, 24.127], [5.724, 1.646, 22.749], [3.939, 1.226, 19.04], [2.051, 2.267, 19.216], [9.222, 1.649, 22.745], [7.472, 0.532, 23.038], [8.742, 5.154, 18.677], [9.168, 2.007, 10.81], [7.337, 6.668, 16.894], [2.22, 8.365, 24.12], [0.551, 4.792, 20.475], [5.757, 4.296, 20.485], [0.47, 5.784, 23.019], [7.476, 4.407, 24.499], [9.215, 9.624, 22.544], [9.083, 4.194, 20.364], [9.935, 9.307, 17.19], [0.471, 7.214, 24.546], [6.067, 1.54, 16.13], [9.901, 7.938, 12.613], [0.679, 9.604, 18.988], [8.804, 9.107, 15.574], [3.753, 4.021, 16.285], [0.233, 0.789, 16.928], [6.455, 0.011, 16.455], [1.672, 3.156, 14.755], [0.697, 6.225, 18.113], [2.147, 7.357, 19.285], [5.807, 0.422, 19.057], [7.59, 8.252, 20.525], [2.841, 8.823, 16.906], [7.969, 4.662, 16.417], [1.123, 8.353, 16.622], [3.75, 7.359, 17.108], [9.314, 9.805, 13.396], [6.579, 8.31, 15.448], [10.154, 2.147, 15.252]]}, "structure_after_r2SCAN": {"cell_angstrom": [10.5, 10.5, 30.0], "elements": "O O Si O Si O O O O O Si Si O O O O O O O Si O O Si O O O O O Si O O O O Si O Si O Si O O Si O O O Si O O O Si O Si Si Si Si Si O O O O O O O O O Si Si Si Si O Si O Si O O O Hf O O O O O O O Hf Hf O O O O O Hf Hf O O O O O O Hf Hf O O Hf O Hf O O Hf Hf O Hf Hf O O Hf O Hf O O Hf O O O O O O Hf O Hf O O Hf O O O Hf O Hf Hf O O Hf Hf O V O O O Pb O O O Pb O O O V Pb O O Pb Pb Pb", "tags": "1110110010000111110001001100101010111010100110110100000000110000011111112122121211122221112122111121111112211221122212222121222211221112112221121111111111111111111", "positions_angstrom": [[2.75, 4.085, 12.282], [10.419, 3.989, 9.766], [1.05, 0.604, 9.282], [2.556, 7.418, 8.904], [0.106, 2.759, 10.849], [7.343, 1.983, 14.333], [2.048, 0.667, 8.077], [3.734, 3.728, 6.144], [1.281, 9.662, 9.996], [0.396, 8.59, 7.86], [4.088, 7.032, 8.554], [5.14, 9.681, 7.025], [4.251, 5.845, 7.466], [1.303, 1.786, 10.338], [5.135, 0.253, 11.984], [7.744, 4.065, 12.716], [0.197, 7.294, 10.069], [0.742, 5.719, 11.991], [7.866, 5.01, 7.755], [4.957, 4.532, 6.828], [5.914, 10.472, 8.226], [8.098, 10.494, 9.71], [1.022, 4.642, 8.717], [4.654, 8.32, 7.764], [6.099, 4.16, 14.861], [6.321, 8.949, 10.369], [7.579, 8.41, 8.055], [7.849, 2.363, 8.494], [6.622, 3.268, 13.597], [9.134, 9.117, 5.983], [0.5, 2.876, 12.422], [1.551, 3.405, 7.805], [7.128, 4.257, 10.124], [1.189, 8.236, 9.208], [7.229, 9.364, 12.894], [10.106, 6.803, 11.513], [4.987, 8.161, 12.305], [7.139, 3.821, 8.574], [3.307, 6.444, 11.79], [9.204, 5.132, 5.612], [2.208, 5.342, 11.435], [6.347, 9.361, 5.949], [3.873, 10.435, 6.352], [2.172, 5.049, 9.814], [5.981, 9.378, 11.904], [7.524, 7.031, 5.868], [6.062, 5.835, 11.961], [10.116, 0.95, 8.589], [2.306, 0.413, 6.494], [2.993, 1.593, 12.703], [7.704, 5.474, 6.206], [7.001, 9.549, 9.05], [0.225, 5.644, 5.999], [2.143, 3.384, 6.264], [7.676, 8.526, 6.43], [5.615, 3.677, 8.045], [6.231, 4.824, 5.799], [2.024, 1.841, 5.76], [4.946, 6.719, 9.857], [5.441, 2.793, 12.575], [0.423, 7.21, 5.543], [0.58, 5.734, 7.593], [1.295, 9.807, 5.828], [1.266, 4.502, 5.435], [0.193, 8.676, 6.268], [4.846, 6.787, 11.478], [7.421, 5.077, 11.476], [8.769, 1.387, 9.361], [8.684, 6.046, 11.262], [4.595, 1.432, 12.945], [4.863, 1.307, 14.532], [2.043, 2.862, 13.053], [9.431, 6.766, 22.273], [4.797, 2.093, 16.913], [7.682, 9.518, 24.046], [5.934, 8.23, 23.667], [4.05, 0.092, 20.392], [2.436, 4.246, 22.083], [4.291, 8.061, 20.17], [4.186, 1.836, 24.105], [9.129, 10.356, 18.267], [3.314, 9.88, 17.833], [4.182, 5.348, 20.424], [9.438, 2.987, 23.671], [0.683, 0.402, 22.572], [5.94, 4.238, 22.086], [0.687, 1.836, 24.1], [7.393, 2.284, 16.964], [0.645, 8.004, 20.659], [6.013, 7.936, 18.346], [9.432, 8.23, 23.665], [9.636, 9.086, 20.012], [4.179, 9.52, 24.041], [7.683, 7.078, 24.093], [0.565, 0.314, 20.483], [9.714, 2.373, 18.852], [3.11, 4.834, 18.105], [9.515, 7.735, 18.16], [7.683, 5.647, 22.567], [7.805, 1.286, 18.759], [7.75, 0.147, 20.482], [4.503, 2.813, 19.778], [6.015, 9.234, 19.974], [7.496, 2.887, 19.947], [2.322, 8.886, 20.006], [4.181, 7.08, 24.093], [4.183, 4.275, 24.038], [2.694, 3.954, 19.824], [0.633, 1.008, 18.56], [0.679, 9.521, 24.037], [4.182, 5.649, 22.567], [7.686, 6.71, 18.552], [7.704, 5.436, 20.425], [7.688, 1.834, 24.108], [4.184, 0.402, 22.579], [0.685, 4.277, 24.034], [4.333, 6.683, 18.632], [5.937, 9.488, 22.088], [2.434, 6.768, 22.269], [5.938, 2.984, 23.673], [2.436, 1.516, 22.284], [3.55, 9.397, 15.119], [5.933, 6.762, 22.276], [5.961, 5.319, 18.408], [2.431, 9.492, 22.083], [9.436, 4.241, 22.083], [2.436, 2.988, 23.669], [5.937, 1.513, 22.291], [4.136, 1.114, 18.628], [2.251, 2.156, 18.779], [9.434, 1.516, 22.287], [7.685, 0.399, 22.58], [8.933, 5.011, 18.224], [9.17, 2.019, 10.805], [7.584, 6.589, 16.482], [2.432, 8.232, 23.662], [0.757, 4.674, 20.012], [5.959, 4.168, 20.032], [0.683, 5.651, 22.561], [7.688, 4.274, 24.041], [9.428, 9.491, 22.086], [9.288, 4.059, 19.907], [10.141, 9.166, 16.785], [0.684, 7.081, 24.089], [6.224, 1.479, 15.798], [9.951, 7.933, 12.596], [0.904, 9.479, 18.551], [8.893, 9.059, 15.268], [3.89, 3.959, 15.926], [0.434, 0.626, 16.515], [6.553, -0.07, 16.084], [1.806, 2.986, 14.642], [0.893, 6.111, 17.672], [2.369, 7.252, 18.801], [6.008, 0.316, 18.65], [7.797, 8.119, 20.096], [3.028, 8.717, 16.454], [8.181, 4.588, 16.0], [1.316, 8.21, 16.176], [3.988, 7.281, 16.648], [9.326, 9.859, 13.208], [6.624, 8.207, 15.179], [10.196, 2.096, 15.03]]}, "run_times": ["melt and quench of 2 cells with the learned potential PET-MAD, 64 runs (163 atoms): 3,244 to 5,828 s each on 4 vCPUs (AMD EPYC, Intel Xeon).", "r²SCAN relaxation, 127 runs (163 atoms): 108 to 819 s each on 16 vCPUs (AMD EPYC, Intel Xeon).", "HSE06 single point, 4 runs (163 atoms): 756 to 891 s each on 16 vCPUs (AMD EPYC)."]}